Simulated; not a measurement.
{"material": "amorphous In₈₇Ge₁₃ oxide", "family": "amorphous oxide semiconductors", "design": {"base": "In", "second": "Ge", "second_percent": 13, "third": null, "third_percent": 0, "fourth": null, "fourth_percent": 0}, "nominal_atomic_percent": {"Ge": 5.07, "In": 33.92, "O": 61.01}, "method": "One cell of this glass, which learned potentials quenched from the melt and DFT then relaxed. One cell's values scatter about the glass's. Springs kept the hot anions from pairing. So fast a quench leaves more disorder than a real glass has, and the composition may really crystallise or unmix. VASP then calculated the cells in r²SCAN+rVV10 at one k-point, without spin. A cell counts as relaxed if no force is over 0.15 eV/Å. A learned potential proposes how the ions follow a strain or a field, and directions in which it slides are pinned. That can leave one cell's modulus a fifth too high. The moduli are Voigt's averages, an upper bound. Neighbours are counted within 1.32 times the cation's usual distance to its three nearest anions, and their means are over the cations. The mean bond length averages each kind of bond's median. The formation energy is from the elements' crystals and molecules, whose runs had their own cutoff and k-meshes, with no correction. The electrons' responses are plain r²SCAN's. The spectrum is of independent electrons on a finer mesh, with the empty bands raised by HSE06's shift. Tauc's line is fitted where α is 30,000 to 200,000 per cm, and no gap is given where it ends well below the cells' lowest transitions. The index is at 633 nm, from ε∞ in a finite field, with that spectrum's dispersion.", "check_against_measurements": {"summary": "Against measurements on dense films and bulk glasses of oxides and oxynitrides, this method's mean error, and its root-mean-square error in a change, were: density 1% low and 5% (45 cases); Young's modulus 18% low and 21% (29 cases); index 1% high and 3% (34 cases); dielectric constant κ 3% low and 37% (76 cases); Tauc gap 13% low and 23% (31 cases, and 1 with no value). Over amorphous materials of all sorts, they were 1% high and 2% for 50 bond lengths, and 1% high and 13% for 53 coordination numbers. No formation energy or thermal conductivity was compared.", "properties": {"density": {"bar": "met", "least_change_taken_as_resolved": "12%"}, "Young's modulus": {"bar": "missed, with an error in a change of 21% (23% among films), against a bar of 11% and 64% for predicting no change", "least_change_taken_as_resolved": "26%"}, "refractive index": {"bar": "missed, with an error in a change of 4.1% among films, against a bar of 3.5% and 19% for predicting no change", "least_change_taken_as_resolved": "7%"}, "dielectric constant κ": {"bar": "missed, with an error in a change of 37% (45% among films), against a bar of 15% and 90% for predicting no change", "least_change_taken_as_resolved": "57%"}, "mean bond length": {"bar": "missed, with an error in a change of 2.7% among films, against a bar of 2% and 22% for predicting no change", "least_change_taken_as_resolved": "4%"}, "mean coordination number": {"bar": "missed, with an error in a change of 13% (15% among films), against a bar of 10% and 69% for predicting no change", "least_change_taken_as_resolved": "17%"}}}, "atoms_in_the_cell": {"Ge": 5, "In": 34, "O": 61}, "density_g_per_cm3": 6.504, "youngs_modulus_gpa": 108.261, "mean_coordination": 5.385, "mean_bond_length_angstrom": 2.125, "formation_energy_ev_per_atom": -1.784, "bulk_modulus_gpa": 117.384, "shear_modulus_gpa": 40.207, "failures": [], "structure_from_the_learned_potential": {"cubic_cell_side_angstrom": 11.039, "positions_angstrom": {"Ge": [[8.294, 8.829, 6.221], [4.248, 0.911, 7.691], [0.722, 1.722, 6.76], [0.516, 6.227, 3.055], [2.65, 9.953, 2.745]], "In": [[0.224, 8.612, 0.584], [3.446, 10.543, 10.608], [0.052, 6.731, 6.403], [4.222, 2.761, 10.32], [10.971, 0.581, 3.317], [5.27, 8.008, 2.006], [2.653, 4.931, 7.788], [8.341, 9.388, 2.903], [7.79, 3.833, 10.296], [10.802, 5.49, 10.067], [1.428, 3.857, 4.931], [2.074, 9.791, 5.976], [7.065, 5.999, 4.796], [3.286, 6.837, 4.445], [5.721, 0.349, 2.024], [5.026, 2.487, 4.878], [6.225, 3.87, 7.347], [8.502, 6.2, 1.185], [2.622, 5.501, 0.631], [7.108, 9.199, 10.75], [5.667, 4.546, 2.249], [4.939, 8.59, 7.843], [3.25, 2.191, 2.325], [5.226, 9.986, 5.049], [8.175, 6.537, 8.505], [5.151, 6.163, 9.919], [7.303, 1.001, 8.84], [10.441, 10.757, 8.638], [1.846, 7.897, 8.91], [9.253, 0.434, 0.451], [0.184, 2.553, 0.562], [9.25, 3.627, 2.996], [8.238, 1.046, 5.512], [9.3, 3.727, 6.848]], "O": [[6.6, 5.181, 8.871], [1.33, 6.967, 10.83], [6.509, 8.699, 6.378], [3.617, 4.586, 9.599], [1.162, 4.157, 10.881], [3.852, 0.155, 3.161], [11.009, 0.848, 10.41], [6.222, 0.765, 5.002], [1.822, 3.051, 7.035], [6.647, 5.135, 0.483], [10.13, 9.924, 1.72], [3.82, 6.826, 8.321], [5.642, 2.45, 2.769], [10.452, 7.009, 1.935], [3.679, 0.113, 6.22], [7.429, 7.969, 1.454], [0.291, 9.174, 9.638], [10.797, 4.777, 5.924], [1.139, 8.349, 6.988], [5.767, 4.369, 5.37], [4.198, 1.166, 0.66], [8.763, 10.43, 6.818], [5.298, 6.357, 3.481], [7.903, 5.435, 6.596], [8.434, 1.931, 10.318], [3.906, 3.887, 1.177], [3.505, 8.479, 3.107], [5.618, 10.908, 8.19], [9.19, 10.874, 4.111], [9.766, 1.863, 2.025], [5.164, 9.645, 0.527], [4.316, 6.762, 0.628], [6.458, 7.873, 9.254], [9.226, 6.938, 10.344], [8.458, 10.373, 9.643], [9.302, 7.77, 7.223], [6.061, 2.678, 9.433], [7.521, 10.745, 1.279], [3.302, 1.199, 9.15], [1.345, 1.548, 2.017], [7.628, 2.294, 7.208], [6.166, 9.564, 3.26], [8.791, 2.926, 4.865], [9.441, 4.318, 0.741], [3.869, 8.52, 5.795], [0.132, 4.499, 3.227], [0.792, 7.203, 4.469], [4.623, 2.497, 7.015], [8.361, 8.007, 4.617], [2.091, 9.805, 1.085], [1.401, 10.157, 3.968], [3.322, 9.408, 8.921], [0.899, 5.991, 8.313], [9.266, 4.599, 8.85], [1.038, 0.073, 7.264], [3.203, 3.131, 4.125], [2.608, 5.45, 5.78], [7.783, 5.149, 3.0], [10.199, 1.85, 7.526], [0.569, 1.836, 4.991], [2.225, 6.012, 2.64]]}}, "structure_relaxed_by_dft": {"cubic_cell_side_angstrom": 11.021, "positions_angstrom": {"Ge": [[8.293, 8.821, 6.209], [4.219, 0.919, 7.675], [0.717, 1.717, 6.746], [0.512, 6.217, 3.054], [2.638, 9.935, 2.735]], "In": [[0.214, 8.588, 0.579], [3.421, 10.523, 10.583], [0.045, 6.726, 6.389], [4.204, 2.755, 10.313], [10.939, 0.57, 3.31], [5.265, 8.0, 2.003], [2.658, 4.914, 7.77], [8.329, 9.365, 2.899], [7.782, 3.819, 10.272], [10.8, 5.476, 10.048], [1.423, 3.851, 4.914], [2.062, 9.777, 5.962], [7.059, 6.015, 4.798], [3.294, 6.827, 4.442], [5.717, 0.356, 2.019], [5.024, 2.483, 4.872], [6.195, 3.867, 7.344], [8.497, 6.184, 1.188], [2.628, 5.489, 0.638], [7.09, 9.18, 10.728], [5.673, 4.537, 2.259], [4.935, 8.586, 7.824], [3.229, 2.182, 2.321], [5.213, 9.979, 5.037], [8.172, 6.534, 8.492], [5.147, 6.159, 9.896], [7.291, 0.988, 8.81], [10.432, 10.735, 8.621], [1.845, 7.879, 8.886], [9.245, 0.417, 0.437], [0.153, 2.571, 0.567], [9.228, 3.611, 2.999], [8.238, 1.042, 5.516], [9.284, 3.731, 6.834]], "O": [[6.601, 5.168, 8.865], [1.333, 6.95, 10.817], [6.507, 8.677, 6.361], [3.626, 4.579, 9.578], [1.184, 4.141, 10.86], [3.848, 0.153, 3.16], [10.997, 0.87, 10.377], [6.22, 0.767, 5.02], [1.805, 3.054, 7.03], [6.65, 5.12, 0.49], [10.113, 9.902, 1.725], [3.825, 6.813, 8.291], [5.657, 2.443, 2.771], [10.423, 7.0, 1.933], [3.661, 0.136, 6.188], [7.421, 7.953, 1.448], [0.303, 9.163, 9.626], [10.772, 4.777, 5.889], [1.121, 8.347, 6.979], [5.762, 4.378, 5.36], [4.182, 1.156, 0.662], [8.754, 10.419, 6.832], [5.296, 6.354, 3.479], [7.907, 5.445, 6.586], [8.409, 1.916, 10.304], [3.906, 3.881, 1.194], [3.493, 8.459, 3.097], [5.592, 10.888, 8.172], [9.182, 10.817, 4.141], [9.724, 1.84, 2.031], [5.149, 9.629, 0.515], [4.317, 6.75, 0.629], [6.454, 7.859, 9.229], [9.22, 6.935, 10.332], [8.446, 10.344, 9.624], [9.3, 7.77, 7.222], [6.038, 2.654, 9.42], [7.512, 10.729, 1.278], [3.269, 1.2, 9.136], [1.326, 1.553, 2.009], [7.604, 2.302, 7.199], [6.159, 9.553, 3.256], [8.777, 2.916, 4.861], [9.454, 4.303, 0.73], [3.863, 8.51, 5.788], [0.128, 4.482, 3.206], [0.777, 7.21, 4.461], [4.59, 2.515, 7.005], [8.359, 7.984, 4.606], [2.074, 9.783, 1.075], [1.385, 10.137, 3.958], [3.31, 9.395, 8.889], [0.901, 5.975, 8.291], [9.266, 4.592, 8.836], [1.049, 0.074, 7.262], [3.197, 3.111, 4.126], [2.598, 5.442, 5.767], [7.785, 5.151, 3.008], [10.16, 1.836, 7.492], [0.572, 1.823, 4.973], [2.226, 5.995, 2.647]]}}, "run_times": ["melt and quench on the learned potential PET-MAD-S 1.6, 5 runs (100 atoms): 2,485 to 4,336 s each on 16 vCPUs (AMD EPYC, Intel Xeon).", "r²SCAN+rVV10 relaxation in VASP, 6 runs (100 atoms): 895 to 1,961 s each on 16 vCPUs (AMD EPYC, Intel Xeon).", "r²SCAN response to a field in VASP, 4 runs (100 atoms): 1,873 to 3,901 s each on 16 vCPUs (AMD EPYC).", "r²SCAN+rVV10 force constants in VASP, 4 runs (100 atoms): 1,355 to 1,864 s each on 16 vCPUs (AMD EPYC, Intel Xeon).", "r²SCAN+rVV10 elastic constants in VASP, 6 runs (100 atoms): 1,944 to 3,882 s each on 16 vCPUs (AMD EPYC, Intel Xeon).", "HSE06 levels in VASP, 4 runs (100 atoms): 242 to 363 s each on 16 vCPUs (AMD EPYC, Intel Xeon).", "r²SCAN optical spectrum in VASP, 4 runs (100 atoms): 1,346 to 2,692 s each on 16 vCPUs (AMD EPYC, Intel Xeon).", "melt and quench on the learned potential PET-MAD-S 1.6 (with VASP's single points, to correct its pressure) (100 atoms): 4,485 s on 16 vCPUs (Intel Xeon)."]}